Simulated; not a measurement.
{"formula": "Ag4HgGe2S7", "space_group": "Cc", "property": "point defect", "of": {"defect": "Ge vacancy", "site": ["Ge", "4a", 0.3487, 0.3291, 0.7844]}, "method": {"name": "HSE06 supercell at one k-point, with the atoms held where r²SCAN left them after a search in PBEsol, and corrected for its size", "program": "VASP 6.6.1, with our DFT code for the band gap and the permittivities, and pydefect 0.10.1 for the correction", "known_error": "This sort of defect wasn't checked systematically, but donors' levels deeper than 0.1 eV were 0.3 eV from measured ones on average, and anion vacancies' 0.5 eV."}, "notes": ["At a charge of −2 or above, the vacancy's holes can bond the anions around it in many ways. So further starting structures brought those anions together, or moved one towards the empty site. The most promising new structures, if any, were also relaxed in r²SCAN, and count where it finds them clearly lower. A still lower one isn't ruled out.", "Only the nearest neighbours are listed, so longer bonds may be left out.", "The remaining notes are on the crystal's structure and ground state.", "r²SCAN puts Cu's and Ag's filled d levels too high, so such a compound's gap is typically 0.6 to 1.1 eV too narrow, and can close."], "caution": "Some of these results are doubtful; see the notes after them.", "structure": {"cell": {"a": 17.621, "b": 6.818, "c": 10.585, "beta": 92.79}, "sites": [["Ag", "4a", 0, 0.1067, 0], ["Ag", "4a", 0.0644, 0.2815, 0.3645], ["Ag", "4a", 0.2144, 0.3136, 0.0716], ["Ag", "4a", 0.2775, 0.1711, 0.4555], ["Hg", "4a", 0.4293, 0.1648, 0.186], ["Ge", "4a", 0.1385, 0.179, 0.7119], ["Ge", "4a", 0.3487, 0.3291, 0.7844], ["S", "4a", 0.0495, 0.3299, 0.8215], ["S", "4a", 0.1074, 0.1254, 0.1683], ["S", "4a", 0.1638, 0.3384, 0.5404], ["S", "4a", 0.2439, 0.1703, 0.8556], ["S", "4a", 0.3147, 0.3594, 0.2522], ["S", "4a", 0.3902, 0.1855, 0.6122], ["S", "4a", 0.4342, 0.2882, 0.9418]], "relaxed_in": "r²SCAN", "starting_structure": "a calculated one from the Materials Project"}, "values": {"host_band_gap_eV": 1.62, "stable_charges": [2, 1, 0, -2], "further_charges_may_be_stable": true, "transition_levels": [{"charges": "+2/+1", "above_valence_band_eV": 0.7, "below_conduction_band_eV": 0.92}, {"charges": "+1/0", "above_valence_band_eV": 0.77, "below_conduction_band_eV": 0.85}, {"charges": "0/-2", "above_valence_band_eV": 1.19, "below_conduction_band_eV": 0.43}]}, "ground_state": {"method": "r²SCAN", "program": "our DFT code", "energy_above_hull_meV_per_atom": 3, "magnetic_order": "none"}, "notes_on_the_results": {"notes": ["Charges from +2 to −4 were calculated, in a supercell of 84 atoms whose images lie 10.6 Å apart. There, at one mean-value k-point, away from Γ, VASP relaxed 60 defect structures with PBEsol, and then, with r²SCAN, the best at each charge that the defect held. A relaxation stops, often at its first step in the second functional, once it is predicted to gain under 4 meV more in the first or 8 meV in the second, and that gain is counted. One that runs out of steps may have up to 50 meV left. The size correction (after Kumagai and Oba) uses a static permittivity of 11.6 to 14.5 by axis. Of two sites it is on the one that is lowest at a charge of −4, by 1.14 eV in PBEsol. Its other charges were started only there, and on another site its levels may differ.", "VASP then ran HSE06 on eight of the defect's structures and on the perfect cell, with the atoms held. Those are the states that were stable in r²SCAN or might become so, and the hybrid hasn't tested any other charge. The valence-band top is the perfect cell's highest level, moved by r²SCAN's step from its k-point to the true top, and the gap of 1.6 eV is HSE06's by our DFT code. These values leave out spin–orbit coupling, which hardly changes the ground state's gap.", "A hybrid can put a charge's structures and spins in another order than r²SCAN does, and tends to favour bonds between anions. So any other one that r²SCAN had relaxed was to be repeated too, if by r²SCAN's differences of energy it would come within 0.2 eV of being stable in HSE06, or within 0.8 eV where it has more such bonds than r²SCAN's choice. That added four runs, at a charge of +2, 0 and −2. For the charge of +2, a state with one more such bond lies 0.35 eV below the first one that HSE06 ran, and takes its place. r²SCAN had put it 0.14 eV above its own choice. For the charge of 0, another structure lies 0.09 eV below the first one that HSE06 ran, and takes its place. r²SCAN had put it about as low as its own choice.", "As the Fermi level rises through the gap, the defect's charge goes from +2 to +1, then 0, then −2. (+2/+1) lies 0.70 eV above the valence-band top and 0.92 eV below the conduction-band bottom. (+1/0) lies 0.77 eV above the valence-band top and 0.85 eV below the conduction-band bottom. (0/−2) lies 1.19 eV above the valence-band top and 0.43 eV below the conduction-band bottom. It takes more than one electron at once (negative U), and there the charge −1 lies 0.54 eV higher.", "At a charge of −2, one S atom nearby moves 1.3 Å, and then has 1 S at 2.06 Å and 1 Hg at 2.39 Å. At a charge of 0, one S atom nearby moves 2.1 Å, into the empty site, and then has 2 S at 2.06 Å. At a charge of +1, with one unpaired electron and 40% of the atoms' spin on one S, one S atom nearby moves 2.2 Å, into the empty site, and then has 2 S at 2.03 Å. At a charge of +2, one S atom nearby moves 2.0 Å, into the empty site, and then has 2 S at 1.99 to 2.07 Å, while one other S atom moves 1.8 Å towards the site, and 4 atoms have between them formed 3 S–S bonds of 1.99 to 2.09 Å.", "The study in r²SCAN has these doubts, which the hybrid hasn't tested. With the Fermi level at the conduction-band bottom, Hg on Ge's site and a distant vacancy of Hg together may cost less, so there this vacancy may turn into such a pair.", "The charge +1 is stable by only 0.04 eV, which is within this method's error, so it may not be stable at all."]}, "run_times": {"this_property": ["Our DFT code, HSE06 single point with band energies (28 atoms, 30 k-points, bands at 3 k-points): 9.1 min on 32 vCPUs (AMD EPYC).", "Our DFT code, r²SCAN single point with band energies (28 atoms, 30 k-points, bands at 4 k-points): 18 s on 16 vCPUs (AMD EPYC).", "Our DFT code, r²SCAN DFPT Γ-point phonons, permittivity and Born charges with their ground state (28 atoms, 45 k-points, 144-point k-mesh for the density and further k-points of its own for the field's response): 14 min on 16 vCPUs (AMD EPYC).", "Our DFT code, r²SCAN DFPT Γ-point phonons with their ground state (28 atoms, 162 k-points): 23 min on 16 vCPUs (AMD EPYC).", "pydefect, finite-size charge corrections, 70 runs: 2 to 11 s each on 4 vCPUs, summing to 3.4 min.", "Its runs, timed or not, include those on the perfect crystal, and the semilocal search for the defect's structures."]}}